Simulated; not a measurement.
{"compound": "Al(C9H11F6N2O)(Me)2", "formula": "C11H17AlF6N2O", "g_per_mol": 334.2, "ligands_with_charges_guessed_from_their_bond_lengths": {"C9H11F6N2O": "CN(C)CCN=C(C=C([O-])C(F)(F)F)C(F)(F)F, bound by 2 N and 1 O in the start", "Me": "[CH3-], bound by 1 C in the start"}, "crystal": "This packing is hypothetical. The start is the measured structure of In(C9H11F6N2O)(Me)2 (at 173 K, Tsung-Yi Chou et al., 2003, doi:10.1021/ic034588x; COD 4314281), with its In replaced by Al. A real crystal of the compound, if there is one, may pack or join in another way, which would probably make it less volatile. Some of its sites were disordered, and only one of each was kept. As it's used here, it's in P2_1/c and is made of molecules, with 4 C11H17AlF6N2O in a primitive cell.", "method": "Plane-wave PAW DFT in VASP 6.6.1, at 520 eV, without spin–orbit coupling. rev-vdW-DF2 relaxed the crystal, with its cell and in its starting symmetry unless a mode at Γ proved clearly unstable, and the free molecule. r²SCAN-D4, r²SCAN+rVV10 and, in all but the dearest crystals, PBE0-D4 are single points on those structures. The compound is taken to stay this crystal and to evaporate whole: melting, other crystal forms, the loss of a ligand and decomposition weren't calculated, so a value doesn't show that it can be sublimed. Each molecule is in a cube that keeps it over 9 Å from its images, with a dipole correction. The crystal's k-mesh is 2×2×2 for its energies, in a primitive cell of 10.4×10.4×13.8 Å, and repeats over at least 10.5 Å for its relaxation. PBE0's exact exchange is cut off at 7 Å in both phases. No larger or smaller molecule was tried in the vapour. Every method shares rev-vdW-DF2's harmonic vibrations. The crystal has no thermal expansion or disorder, which overstates the entropy of sublimation and the pressure. The gas is ideal, with one conformer and any mirror image. Above its melting point the real pressure is the liquid's, which is lower. The vibrations come from finite differences, of 0.015 Å in the gas and 0.015 Å in the crystal, in a cell of 152 atoms at one k-point, with Phonopy and no dipole–dipole correction. Imaginary modes count as real, and none as under 8 cm⁻¹. By our own approximation, each group that can turn has a weak further spring, so that its entropy tends to a free rotor's and doesn't grow without limit.", "known_errors": ["In a check against measurements, rev-vdW-DF2 met our marks for enthalpies and temperatures, but missed our mark for changes between like compounds. They're mostly halides, carbonyls, cyclopentadienyls and β-diketonates, with no amide or alkoxide. Some vibrations, single points and gases' shapes were redone after its first scores.", "On 69 measured crystals the enthalpy's mean error was 13% in rev-vdW-DF2, 13% in r²SCAN-D4, 19% in r²SCAN+rVV10 and 11% in PBE0-D4, with biases of +8%, +3%, +17% and +3%. Part of that is the measurements', as two of one compound differ by 13% on average, in the 39 that have several. In rev-vdW-DF2 the change between 92 like pairs was off by 14 kJ/mol (81% of its mean size), with the right sign in 40 of the 53 changes of 10 kJ/mol or more.", "On 29, the kelvins at which a measured pressure is reached were off by 8%, 12%, 8% and 12%, in that order of methods, and the pressures by a mean 1.0, 1.6, 1.0 and 1.7 powers of ten. For the 16 metal-organics, hypothetical packings included, log10 of the calculated pressure over the measured one averaged +1.2, +1.9, +0.1 and +2.4, and 9 M(acac)3's entropies of sublimation were 12 to 20% too high, which r²SCAN+rVV10's high enthalpies offset.", "Hypothetical packings were off by 24% in 25 enthalpies and 15% in 6 temperatures, in rev-vdW-DF2. The worst temperature, ZrBr4's, was off by -44%.", "A second DFT program, our DFT code, repeated 44 early crystals' static energies on the same structures. It differed by a mean 1.5% in r²SCAN+rVV10, but was always lower in rev-vdW-DF2: by 4 to 7% for compounds with carbon, and by up to 18% for halides.", "In small crystals, 680 eV (six tested) or finer grids (five) moved the static energies by 0.6% at most. Another 3 Å on the least vacuum and the mesh's least repeat (eleven) moved them by up to 0.3%, or 2% in SbI3. A larger cell for the vibrations moved six crystals' entropies by up to 1.6%, and their lowest optical modes by up to 7%, but in 39 whose first cell had forces of over 0.04 eV/Å it moved the entropy by up to 6%, and in 17 of those a low mode by 10 to 58%. ", "For a random 30 early molecules of over 35 atoms, a longer search of the gas's shapes, from another seed, gained at most 0.6 kJ/mol (0.3% of the static energy). "], "spin": {"net_unpaired_electrons": "0", "about": "No other spin of the crystal's own molecule was calculated."}, "sublimation": [{"change": "Al(C9H11F6N2O)(Me)2, crystal → Al(C9H11F6N2O)(Me)2, gas", "static_energy_kJ_per_mol": {"rev-vdW-DF2": 108.2, "r²SCAN-D4": 101.4, "r²SCAN+rVV10": 119.7, "PBE0-D4": 89.9, "range": "29.8 kJ/mol, 28% of their mean size"}, "enthalpy_at_298_K_kJ_per_mol": {"rev-vdW-DF2": 102.1, "r²SCAN-D4": 95.3, "r²SCAN+rVV10": 113.7, "PBE0-D4": 83.9, "range": "29.8 kJ/mol, 30% of their mean size"}, "entropy_at_298_K_and_1_bar_J_per_mol_K": 230, "zero_point_change_kJ_per_mol": -4.6}], "vapour_pressure_over_the_crystal": {"°C": [25, 75, 125], "log10_Pa": {"r²SCAN-D4": [0.3, 2.7, 4.5], "r²SCAN+rVV10": [-2.9, 0.0, 2.1], "PBE0-D4": [2.3, 4.4, 6.0]}, "K_at_which_it_is_133_Pa_(1_Torr)": {"rev-vdW-DF2": 358, "r²SCAN-D4": 334, "r²SCAN+rVV10": 399, "PBE0-D4": 294, "range": "105 K, 30% of their mean size"}}, "parts_of_the_first_static_energy_kJ_per_mol": {"parting_the_rigid_molecules_in_rev-vdW-DF2": 115.0, "their_relaxing_in_the_gas_in_rev-vdW-DF2": -6.8, "the_D4_term_of_r²SCAN-D4": 57.7, "the_D4_term_of_PBE0-D4": 90.7}, "in_rev-vdW-DF2": {"mean_bonds_Å": {"relaxed_crystal": {"Al–O": 1.968, "Al–N": 2.134, "Al–C": 1.995}, "gas": {"Al–O": 1.952, "Al–N": 2.149, "Al–C": 1.986}}, "crystal": {"density_g_per_cm3": 1.504, "short_contacts_between_molecules_Å": {"F···H": 2.33, "F···C": 2.94, "H···H": 2.22, "Al···C": 3.96}, "lowest_optical_modes_at_Γ_cm-1": "6 13 15 19 24 27 30 33 35 39 41 43", "space_group": "P2_1/c", "hall_symbol": "-P 2ybc", "cell_Å_and_degrees": [10.37, 10.44, 16.081, 90.0, 122.015, 90.0], "fractional_sites": "Al 0.1367 0.9048 0.8955; F 0.1856 0.3428 0.9209; F 0.3638 0.2930 0.8922; F 0.4260 0.3520 0.0400; F 0.4039 0.8838 0.2514; F 0.5999 0.8652 0.2343; F 0.5433 0.0503 0.2701; O 0.2273 0.0745 0.9068; N 0.2956 0.8815 0.0422; N 0.0720 0.7138 0.9216; C 0.3855 0.1020 0.0795; C 0.3109 0.1424 0.9828; C 0.3785 0.9732 0.1045; C 0.3234 0.2829 0.9600; C 0.4807 0.9429 0.2150; C 0.3053 0.7503 0.0795; C 0.9948 0.6338 0.8322; C 0.9741 0.7195 0.9629; C 0.2220 0.6590 0.9937; C 0.1946 0.8387 0.8033; C 0.9344 0.9792 0.8551; H 0.4560 0.1696 0.1374; H 0.4240 0.7196 0.1259; H 0.2543 0.7474 0.1246; H 0.9619 0.5404 0.8480; H 0.0708 0.6170 0.8054; H 0.8917 0.6826 0.7748; H 0.9666 0.6237 0.9896; H 0.8596 0.7503 0.9053; H 0.0182 0.7882 0.0238; H 0.2106 0.5641 0.0200; H 0.2852 0.6457 0.9567; H 0.2499 0.9158 0.7862; H 0.0937 0.8079 0.7330; H 0.2741 0.7568 0.8304; H 0.8389 0.9235 0.7959; H 0.9222 0.0782 0.8277; H 0.9148 0.9832 0.9162"}, "gas": {"Al(C9H11F6N2O)(Me)2": {"search": "The learned potential OrbMol-v2 relaxed 16 shaken starts, with any groups turned, and no other isomer tried. DFT relaxed the shape that it has in the crystal's start, and the potential's lowest. They ended within 0.3 kJ/mol.", "ligand_atoms_at_bonding_distance": "Al has 2 C and 2 N and 1 O", "dipole_D": 6.6, "symmetry_within_0.3_Å": {"symmetry_number": 1, "is_chiral": true}, "lowest_modes_cm-1": "18 35 44 53 63 83 101 112 121 140 145 166", "structure_Å": "Al 1.074 0.685 1.262; F -0.621 3.651 -1.643; F -2.503 3.237 -0.588; F -2.135 2.360 -2.569; F -1.735 -3.061 -0.400; F -1.716 -2.104 -2.363; F 0.127 -2.981 -1.581; O -0.316 1.758 0.408; N 0.074 -0.948 0.577; N 2.346 -1.049 1.966; C -1.005 0.217 -1.260; C -0.893 1.481 -0.691; C -0.598 -0.940 -0.564; C -1.545 2.686 -1.384; C -0.992 -2.270 -1.229; C 0.293 -2.210 1.309; C 3.242 -0.679 3.075; C 3.141 -1.655 0.879; C 1.296 -1.969 2.432; C 0.657 1.311 3.100; C 2.517 1.398 0.097; H -1.516 0.109 -2.210; H -0.654 -2.572 1.741; H 0.662 -2.999 0.637; H 2.651 -0.281 3.909; H 3.941 0.097 2.733; H 3.820 -1.556 3.423; H 3.593 -2.610 1.210; H 3.939 -0.960 0.590; H 2.515 -1.838 -0.004; H 1.721 -2.935 2.772; H 0.804 -1.493 3.292; H 0.227 0.565 3.791; H -0.087 2.122 3.026; H 1.536 1.741 3.611; H 2.331 2.464 -0.117; H 2.560 0.892 -0.886; H 3.532 1.335 0.526"}}}, "run_times": ["r²SCAN single point on a molecule, to choose its spin, in VASP (38 atoms): 81 s on 16 vCPUs (AMD EPYC).", "rev-vdW-DF2 relaxation of a crystal and its cell in VASP (152 atoms): 1,187 s on 16 vCPUs (AMD EPYC).", "rev-vdW-DF2 force constants of a crystal by finite differences in VASP, 3 runs (152 atoms): 3,679 to 4,236 s each on 16 vCPUs (AMD EPYC, Intel Xeon).", "phonons and free energies from the force constants, in Phonopy (152 atoms): 5 s on 4 vCPUs (AMD EPYC).", "single points on a crystal, up to r²SCAN+rVV10, in VASP (152 atoms): 970 s on 16 vCPUs (AMD EPYC).", "single points on a crystal, up to PBE0, in VASP (152 atoms): 4,719 s on 32 vCPUs (AMD EPYC).", "rev-vdW-DF2 single point on a molecule in its crystal's shape, in VASP (38 atoms): 56 s on 16 vCPUs (AMD EPYC).", "a search of a molecule's shapes, with the learned potential OrbMol-v2 (38 atoms): 65 s on 8 vCPUs (AMD EPYC).", "rev-vdW-DF2 relaxation of a molecule in VASP, 2 runs (38 atoms): 1,133 to 2,024 s each on 16 vCPUs (AMD EPYC).", "rev-vdW-DF2 force constants of a molecule by finite differences in VASP, 5 runs (38 atoms): 1,447 to 2,146 s each on 16 vCPUs (AMD EPYC, Intel Xeon).", "single points on a molecule, up to r²SCAN+rVV10, in VASP (38 atoms): 238 s on 16 vCPUs (AMD EPYC).", "single points on a molecule, up to PBE0, in VASP (38 atoms): 542 s on 16 vCPUs (AMD EPYC)."]}